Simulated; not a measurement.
{"formula": "TiV2As3", "space_group": "Pmc2_1", "property": "electric field gradients and quadrupole couplings", "method": {"name": "r²SCAN", "program": "dft", "known_error": "In our tests on 74 crystals, none a known magnet or with a U, 83 quadrupole couplings lay typically 10% from the measured ones, but small ones can be far off, and in four salts with nearly degenerate d orbitals Fe's Mössbauer splittings were mostly 1.6 to 3 times too large."}, "notes": ["The gradients are for atoms at rest. Vzz is the tensor's principal value of largest size. A coupling is the size of eQVzz/h, for the isotope's tabulated quadrupole moment Q (Stone, IAEA, INDC(NDS)-0833, 2021). A site's number counts its element's sites in the structure's order.", "The gradients are those of the magnetic state, whose order, uneven filling of the orbitals or slight distortion can give a site a gradient or an asymmetry that the structure's symmetry forbids. Where it makes a site's atoms differ, the largest is given. An NQR line leaves out the hyperfine field of that order, which would split it.", "The remaining notes are on the crystal's structure and ground state.", "r²SCAN can give a metal moments that are too large, or that the real one lacks, and can choose the wrong order."], "caution": "Some of these results are doubtful; see the notes after them.", "structure": {"cell": {"a": 3.394, "b": 9.7, "c": 5.966}, "sites": [["Ti", "2a", 0, 0.1133, 0], ["V", "2a", 0, 0.2213, 0.4855], ["V", "2b", 0.5, 0.4694, 0.4977], ["As", "2a", 0, 0.3817, 0.7943], ["As", "2b", 0.5, 0.0674, 0.6716], ["As", "2b", 0.5, 0.2876, 0.1903]], "relaxed_in": "r²SCAN", "starting_structure": "a calculated one from the Alexandria database"}, "values": {"sites": {"Ti": {"Vzz_1e21_V_per_m2": 1.77, "asymmetry": 0.62, "isotope": "49Ti", "quadrupole_coupling_size_MHz": 10.6, "highest_NQR_line_MHz": 2.18}, "V1": {"Vzz_1e21_V_per_m2": 0.94, "asymmetry": 0.79, "isotope": "51V", "quadrupole_coupling_size_MHz": 1.18, "highest_NQR_line_MHz": 0.236}, "V2": {"Vzz_1e21_V_per_m2": 3.41, "asymmetry": 0.79, "isotope": "51V", "quadrupole_coupling_size_MHz": 4.29, "highest_NQR_line_MHz": 0.857}, "As1": {"Vzz_1e21_V_per_m2": -12.9, "asymmetry": 0.42, "Vzz_axis": "at 14° to its shortest bond (to V)", "isotope": "75As", "quadrupole_coupling_size_MHz": 96.7, "highest_NQR_line_MHz": 49.7}, "As2": {"Vzz_1e21_V_per_m2": 1.66, "asymmetry": 0.99, "isotope": "75As", "quadrupole_coupling_size_MHz": 12.5, "highest_NQR_line_MHz": 7.2}, "As3": {"Vzz_1e21_V_per_m2": -5.54, "asymmetry": 0.34, "Vzz_axis": "at 90° to its shortest bond (to V)", "isotope": "75As", "quadrupole_coupling_size_MHz": 41.7, "highest_NQR_line_MHz": 21.2}}}, "ground_state": {"method": "r²SCAN", "program": "dft", "energy_above_hull_meV_per_atom": 96, "magnetic_order": "antiferromagnetic"}, "notes_on_the_results": {"notes": ["By Löwdin's projections, As1's p orbital along the axis of Vzz holds 1.36 electrons, and the two across it 1.21 each on average; As2's p orbital along the axis of Vzz holds 1.28 electrons, and the two across it 1.31 each on average; As3's p orbital along the axis of Vzz holds 1.34 electrons, and the two across it 1.24 each on average. These counts move charge from anions to cations, so they compare only between sites with like neighbours, and to about 0.03 electron. In our tests an imbalance of under 0.2 electron followed the gradient poorly.", "At Ti, V1 and V2, a coarser mesh of k-points may change the gradient by up to a quarter, or by 0.04 × 10²¹ V/m² where it is small.", "Where the asymmetry is near 1, Vzz's sign and axis say little."]}, "run_times": {"this_property": ["r²SCAN single point with electric field gradients, 2 runs (24 atoms, spin-polarised): 95 s (240 k-points) and 2.4 min (540 k-points) on 16 vCPUs (AMD EPYC).", "r²SCAN single point (24 atoms, 240 k-points, spin-polarised): 74 s on 16 vCPUs (AMD EPYC).", "Together these used 83 vCPU-minutes."]}}